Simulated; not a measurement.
{"formula": "BaV2O6", "space_group": "P-31m", "property": "Seebeck coefficient against doping and temperature", "of": {"carriers": "electrons"}, "method": {"name": "Boltzmann equation at a constant relaxation time, on HSE06's bands with spin–orbit coupling, as our own script fitted them to its levels and r²SCAN's", "program": "The DFT code and BoltzTraP2 26.3.1", "known_error": "In our only tests with gaps over 1 eV in r²SCAN, on three oxides and TiCoSb, whose gaps reach 2.2 eV, it fell short of all 14 measured coefficients, typically by a third."}, "notes": ["BoltzTraP2 interpolated the bands from 154 k-points that symmetry leaves distinct, and misses further points near the edges by about 1 meV.", "Each mass is that of one parabolic band with as many electrons and the same conductivity or Seebeck coefficient.", "While one sign of carrier conducts, the coefficient depends on how the relaxation time changes with energy, and not on its length. The second set of values has scattering in proportion to the density of states, which in doped crystals missed measurements by more, nearly always falling short, and sometimes had the wrong sign.", "Doping only moves the Fermi level in the static crystal's bands, which is crude at 10²¹ per cm³. Phonon drag and polarons are left out, and whether the crystal can be so doped or so heated isn't calculated.", "The remaining notes are on the crystal's structure and ground state.", "The gap in r²SCAN is typically 20 to 30% too narrow, by our tests."], "caution": "Some of these results are doubtful; see the notes after them.", "structure": {"cell": {"a": 5.025, "c": 5.607}, "sites": [["Ba", "1a", 0, 0, 0], ["V", "2d", "1/3", "2/3", 0.5], ["O", "6k", 0.4213, 0, 0.3037]], "relaxed_in": "r²SCAN", "starting_structure": "a calculated one from the Alexandria database"}, "values": {"net_doping_per_cm3": [1e+18, 1e+19, 1e+20, 1e+21], "seebeck_coefficient_microvolt_per_K": {"300 K": [-687, -488, -290, -97], "600 K": [-745, -547, -348, -152], "900 K": [-778, -580, -381, -184]}, "seebeck_coefficient_with_scattering_by_density_of_states_microvolt_per_K": {"300 K": [-679, -481, -283, -90], "600 K": [-734, -536, -337, -139], "900 K": [-764, -565, -367, -168]}, "seebeck_coefficient_by_axis_microvolt_per_K": {"a": {"300 K": [-687, -488, -290, -97], "600 K": [-745, -547, -348, -152], "900 K": [-778, -580, -381, -183]}, "c": {"300 K": [-677, -480, -287, -132], "600 K": [-805, -608, -412, -230], "900 K": [-879, -684, -486, -293]}}, "conductivity_over_relaxation_time_1e18_per_ohm_m_s": {"300 K": [0.018, 0.18, 1.8, 17], "600 K": [0.017, 0.17, 1.7, 16], "900 K": [0.016, 0.16, 1.6, 15]}, "conductivity_over_relaxation_time_by_axis_1e18_per_ohm_m_s": {"a": {"300 K": [0.027, 0.27, 2.7, 26], "600 K": [0.026, 0.26, 2.5, 25], "900 K": [0.024, 0.24, 2.4, 23]}, "c": {"300 K": [4.2e-05, 0.00042, 0.0041, 0.04], "600 K": [4.9e-05, 0.00049, 0.0049, 0.056], "900 K": [6.7e-05, 0.00067, 0.0068, 0.078]}}, "fermi_level_above_the_conduction_band_bottom_eV": {"300 K": [-0.15, -0.09, -0.03, 0.06], "600 K": [-0.34, -0.23, -0.1, 0.04], "900 K": [-0.55, -0.37, -0.19, 0.01]}, "conductivity_mass_in_electron_masses": {"300 K": [1.6, 1.6, 1.6, 1.6], "600 K": [1.7, 1.7, 1.7, 1.7], "900 K": [1.8, 1.8, 1.8, 1.8]}, "seebeck_mass_in_electron_masses": {"300 K": [4.5, 4.5, 4.4, 3.5], "600 K": [3.5, 3.5, 3.5, 3.1], "900 K": [3.0, 3.0, 3.0, 2.8]}, "highest_power_factor_over_relaxation_time_1e10_W_per_m_K2_s": {"300 K": 21, "600 K": 39, "900 K": 52}, "doping_at_that_power_factor_per_cm3": {"300 K": 4e+20, "600 K": 8e+20, "900 K": 1e+21}, "seebeck_coefficient_at_that_power_factor_microvolt_per_K": {"300 K": -172, "600 K": -171, "900 K": -184}, "gap_of_these_bands_eV": 2.85}, "ground_state": {"method": "r²SCAN", "program": "dft", "energy_above_hull_meV_per_atom": 94, "magnetic_order": "none"}, "notes_on_the_results": {"notes": ["The bands are r²SCAN's, corrected by a fit to HSE06's own levels at 44 k-points. Near the edges the fit misses a point that is left out of it by about 5 meV, on average.", "The bands have a gap of 2.85 eV, against a gap of 1.84 eV in r²SCAN with spin–orbit coupling.", "Within 0.3 eV of their bottom, the conduction bands have minima at a point near k = (0.67, −0.33, 0.15) (2 valleys). Here k is in the reciprocal axes of the conventional cell. Valleys with a barrier of under 15 meV between them count as one.", "The values without an axis are for grains of all orientations side by side. It can conduct under 5% as well along c as it does at best, so the coefficient there is of little use.", "The highest power factor is sought among the dopings of 10¹⁷ to 10²¹ per cm³ that give the coefficient the carriers' own sign, and leave the Fermi level within 0.5 eV of the gap. At 900 K it is still rising at one of those limits.", "The remaining notes are on the crystal's structure and ground state.", "The crystal lies 94 meV per atom above another structure of this formula, one from the Materials Project in space group C222."]}, "run_times": {"this_property": ["r²SCAN+SOC single point with band energies, 2 runs (9 atoms, 81 k-points): 14 s (bands at 55 k-points) and 19 s (bands at 130 k-points) on 16 vCPUs (Intel Xeon).", "r²SCAN+SOC single point with band energies, 2 runs (9 atoms, 81 k-points): 18 s (bands at 9 k-points) and 24 s (bands at 13 k-points) on 4 vCPUs (Intel Xeon).", "Gaussian-process model of a hybrid's correction to the bands, 3 runs: 1 s each on 4 vCPUs (AMD EPYC), summing to 3 s.", "HSE06+SOC single point with band energies, 2 runs (9 atoms, 4×4×4 k-mesh, light settings): 81 s (bands at 13 k-points) and 3.0 min (bands at 18 k-points) on 16 vCPUs (Intel Xeon).", "BoltzTraP2, band interpolation and Boltzmann transport (9 atoms, 11 bands, 154 irreducible k-points): 8 s on 4 vCPUs (AMD EPYC).", "BoltzTraP2, band interpolation and search for valleys (9 atoms, 11 bands, 154 irreducible k-points): 3 s on 4 vCPUs (AMD EPYC).", "Together these used 83 vCPU-minutes."]}}